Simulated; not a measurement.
{"formula": "ZrSnF6", "space_group": "P2/c", "property": "Seebeck coefficient against doping and temperature", "of": {"carriers": "holes"}, "method": {"name": "Boltzmann equation at a constant relaxation time, on HSE06's bands with spin–orbit coupling, as our own script fitted them to its levels and r²SCAN's", "program": "The DFT code and BoltzTraP2 26.3.1"}, "notes": ["BoltzTraP2 interpolated the bands from 192 k-points that symmetry leaves distinct, and misses further points near the edges by about 1 meV.", "Each mass is that of one parabolic band with as many holes and the same conductivity or Seebeck coefficient.", "The values without an axis are for grains of all orientations side by side. In so low a symmetry the axes are the conductivity's principal ones, which are found anew at each doping and temperature.", "While one sign of carrier conducts, the coefficient depends on how the relaxation time changes with energy, and not on its length. The second set of values has scattering in proportion to the density of states, which in doped crystals missed measurements by more, nearly always falling short, and sometimes had the wrong sign.", "Doping only moves the Fermi level in the static crystal's bands, which is crude at 10²¹ per cm³. Phonon drag and polarons are left out, and whether the crystal can be so doped or so heated isn't calculated.", "The remaining notes are on the crystal's structure and ground state.", "The gap of a halide in r²SCAN+rVV10 is typically 25 to 35% too narrow, by our tests."], "caution": "Some of these results are doubtful; see the notes after them.", "structure": {"cell": {"a": 6.614, "b": 5.128, "c": 7.319, "beta": 120.01}, "sites": [["Zr", "2e", 0, 0.02, 0.25], ["Sn", "2f", 0.5, 0.5294, 0.25], ["F", "4g", 0.1074, 0.1955, 0.0262], ["F", "4g", 0.2351, 0.3075, 0.4157], ["F", "4g", 0.3083, 0.1689, 0.8099]], "relaxed_in": "r²SCAN+rVV10", "starting_structure": "a measured one from the Crystallography Open Database"}, "values": {"net_doping_per_cm3": [1e+18, 1e+19, 1e+20, 1e+21], "seebeck_coefficient_microvolt_per_K": {"300 K": [553, 357, 177, 79], "600 K": [677, 479, 288, 132], "900 K": [742, 544, 348, 167]}, "seebeck_coefficient_with_scattering_by_density_of_states_microvolt_per_K": {"300 K": [486, 290, 111, -8], "600 K": [585, 387, 194, 40], "900 K": [652, 454, 258, 86]}, "seebeck_coefficient_by_axis_microvolt_per_K": {"best conducting": {"300 K": [552, 355, 174, 66], "600 K": [667, 469, 277, 123], "900 K": [735, 537, 341, 165]}, "second": {"300 K": [559, 362, 183, 93], "600 K": [691, 493, 302, 141], "900 K": [750, 552, 355, 168]}, "third": {"300 K": [550, 354, 175, 85], "600 K": [679, 482, 291, 135], "900 K": [745, 547, 351, 169]}}, "conductivity_over_relaxation_time_1e18_per_ohm_m_s": {"300 K": [0.018, 0.18, 1.7, 12], "600 K": [0.013, 0.13, 1.3, 9.7], "900 K": [0.0098, 0.098, 0.96, 8.0]}, "conductivity_over_relaxation_time_by_axis_1e18_per_ohm_m_s": {"best conducting": {"300 K": [0.027, 0.27, 2.6, 16], "600 K": [0.019, 0.19, 1.8, 13], "900 K": [0.014, 0.14, 1.3, 11]}, "second": {"300 K": [0.015, 0.15, 1.4, 11], "600 K": [0.012, 0.12, 1.2, 9.8], "900 K": [0.0096, 0.095, 0.94, 8.1]}, "third": {"300 K": [0.011, 0.11, 1.0, 7.4], "600 K": [0.0082, 0.081, 0.78, 6.2], "900 K": [0.0062, 0.062, 0.6, 5.1]}}, "fermi_level_below_the_valence_band_top_eV": {"300 K": [-0.1, -0.04, 0.03, 0.16], "600 K": [-0.27, -0.15, -0.03, 0.13], "900 K": [-0.48, -0.3, -0.12, 0.08]}, "conductivity_mass_in_electron_masses": {"300 K": [1.6, 1.6, 1.7, 2.4], "600 K": [2.1, 2.1, 2.2, 2.9], "900 K": [2.9, 2.9, 2.9, 3.5]}, "seebeck_mass_in_electron_masses": {"300 K": [1.6, 1.6, 1.7, 2.7], "600 K": [2.1, 2.1, 2.1, 2.5], "900 K": [2.3, 2.3, 2.3, 2.4]}, "highest_power_factor_over_relaxation_time_1e10_W_per_m_K2_s": {"300 K": 7.1, "600 K": 17, "900 K": 22}, "doping_at_that_power_factor_per_cm3": {"300 K": 1e+21, "600 K": 8e+20, "900 K": 9e+20}, "seebeck_coefficient_at_that_power_factor_microvolt_per_K": {"300 K": 79, "600 K": 145, "900 K": 173}, "with_a_coefficient_of_at_least_100_microvolt_per_K": {"highest_power_factor_over_relaxation_time_1e10_W_per_m_K2_s": {"300 K": 6.3}, "doping_at_that_power_factor_per_cm3": {"300 K": 4e+20}, "seebeck_coefficient_at_that_power_factor_microvolt_per_K": {"300 K": 100}}, "gap_of_these_bands_eV": 5.0}, "ground_state": {"method": "r²SCAN+rVV10", "program": "dft", "energy_above_hull_meV_per_atom": 0, "magnetic_order": "none"}, "notes_on_the_results": {"notes": ["The bands are r²SCAN's, corrected by a fit to HSE06's own levels at 53 k-points. Near the edges the fit misses a point that is left out of it by about 8 meV, on average.", "The bands have a gap of 5.00 eV, against a gap of 4.24 eV in r²SCAN with spin–orbit coupling.", "Within 0.3 eV of their top, the valence bands have maxima at the zone-boundary point k = (0.5, 0.5, 0) (one valley) and at Γ (one valley, 0.13 eV lower). Here k is in the reciprocal axes of the conventional cell. Valleys with a barrier of under 15 meV between them count as one.", "The highest power factor is sought among the dopings of 10¹⁷ to 10²¹ per cm³ that give the coefficient the carriers' own sign, and leave the Fermi level within 0.5 eV of the gap. At 300 K it is still rising at one of those limits. At 300 K its coefficient is under 100 μV/K in size, so the carriers' own conduction of heat would leave a poor thermoelectric.", "The remaining notes are on the crystal's structure and ground state.", "Only estimates put some other structures of this formula higher, so one may still be lower. They rest partly on a stored DFT result in the DFT code's r²SCAN, shifted by a fit to the scale of the DFT code's r²SCAN+rVV10, and partly on a structure that a learned potential relaxed, and DFT didn't."], "on_the_method": {"known_error": "In our only tests with gaps over 1 eV in r²SCAN, on three oxides and TiCoSb, whose gaps reach 2.2 eV, it fell short of all 14 measured coefficients, typically by a third."}}, "run_times": {"this_property": ["r²SCAN single point (16 atoms, 48 k-points): 8 s on 4 vCPUs (AMD EPYC).", "r²SCAN single point (16 atoms, 180 k-points): 6 s on 16 vCPUs (AMD EPYC).", "r²SCAN single point with band energies (16 atoms, 48 k-points, bands at 103 k-points): 12 s on 16 vCPUs (Intel Xeon).", "r²SCAN single point with band energies, 2 runs (16 atoms, 48 k-points): 11 s (bands at 18 k-points) and 12 s (bands at 33 k-points) on 4 vCPUs (AMD EPYC).", "r²SCAN+SOC single point with band energies, 6 runs (16 atoms, 48 k-points): from 13 s (bands at 11 k-points) to 31 s (bands at 59 k-points) on 16 vCPUs (AMD EPYC), summing to 2.1 min.", "Gaussian-process model of a hybrid's correction to the bands, 4 runs: 1 s each on 4 vCPUs (AMD EPYC), summing to 4 s.", "HSE06+SOC single point with band energies, 3 runs (16 atoms, 24 k-points, light settings): from 1.8 min (bands at 12 k-points) to 2.7 min (bands at 18 k-points) on 16 vCPUs (AMD EPYC), summing to 6.5 min.", "BoltzTraP2, band interpolation and Boltzmann transport (16 atoms, 6 bands, 192 irreducible k-points): 6 s on 4 vCPUs (AMD EPYC).", "BoltzTraP2, band interpolation and search for valleys (16 atoms, 6 bands, 192 irreducible k-points): 4 s on 4 vCPUs (AMD EPYC).", "Together these used 2.4 vCPU-hours."]}}